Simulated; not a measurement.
{"material": "amorphous Ge₂₉Te₃₁S₂₄Se₁₆", "family": "selector and phase-change alloys", "design": {"base": "Te", "second": "Se", "second_percent": 16, "third": "S", "third_percent": 24, "fourth": "Ge", "fourth_percent": 29}, "nominal_atomic_percent": {"Ge": 29.0, "S": 24.0, "Se": 16.0, "Te": 31.0}, "method": "One cell of this glass, which learned potentials quenched from the melt and DFT then relaxed. One cell's values scatter about the glass's. The melts were cooled under a load, which was chosen to bring six trial glasses near their measured densities. So fast a quench leaves more disorder than a real glass has, and the composition may really crystallise or unmix. VASP then calculated the cells in r²SCAN+rVV10 at one k-point, without spin. A cell counts as relaxed if no force is over 0.15 eV/Å. A learned potential proposes how the ions follow a strain or a field, and directions in which it slides are pinned. That can leave one cell's modulus a fifth too high. The moduli are Voigt's averages, an upper bound. Neighbours are counted within 0.4 Å of the sum of their covalent radii but not across four-membered rings, and their means are over the atoms. The mean bond length averages each kind of bond's median. The formation energy is from the elements' crystals and molecules, whose runs had their own cutoff and k-meshes, with no correction. The electrons' responses are plain r²SCAN's. The spectrum is of independent electrons on a finer mesh, with the empty bands raised by HSE06's shift. Tauc's line is fitted where α is 100,000 to 400,000 per cm. The index is at 1550 nm, from that spectrum alone. The index leaves out the defects' absorption, below the Tauc gap or under 0.25 eV in r²SCAN. A nearly gapless cell's index can be a fifth from the others'.", "check_against_measurements": {"summary": "Against measurements on chalcogenide films and glasses, this method's mean error, and its root-mean-square error in a change, were: density 3% low and 4% (32 cases, and 1 with no value); Young's modulus 14% low and 20% (32 cases); index 7% high and 11% (18 cases); dielectric constant κ 4% high and 24% (8 cases, and 2 with no value); Tauc gap 22% low and 29% (27 cases). Over amorphous materials of all sorts, they were 1% high and 2% for 50 bond lengths, and 1% high and 13% for 53 coordination numbers. Between like materials the Tauc gap did no better than predicting no change. There were too few cases to judge dielectric constant κ. No formation energy or thermal conductivity was compared.", "properties": {"density": {"bar": "met", "least_change_taken_as_resolved": "10%"}, "Young's modulus": {"bar": "missed, with an error in a change of 20%, against a bar of 13% and 44% for predicting no change", "least_change_taken_as_resolved": "22%"}, "refractive index": {"bar": "missed, with an error in a change of 11%, against a bar of 3.5% and 22% for predicting no change", "least_change_taken_as_resolved": "13%"}, "mean bond length": {"bar": "missed, with an error in a change of 2.7% among films, against a bar of 2% and 22% for predicting no change", "least_change_taken_as_resolved": "4%"}, "mean coordination number": {"bar": "missed, with an error in a change of 13% (15% among films), against a bar of 10% and 69% for predicting no change", "least_change_taken_as_resolved": "17%"}}, "failed": {"Tauc gap, between like materials": "an error in a change of 29%, against a bar of 9% and 24% for predicting no change"}}, "atoms_in_the_cell": {"Ge": 29, "S": 24, "Se": 16, "Te": 31}, "density_g_per_cm3": 4.302, "youngs_modulus_gpa": 21.337, "mean_coordination": 2.58, "mean_bond_length_angstrom": 2.444, "formation_energy_ev_per_atom": -0.114, "static_dielectric_constant": 12.164, "refractive_index": 3.047, "tauc_gap_ev": 0.842, "bulk_modulus_gpa": 15.016, "shear_modulus_gpa": 8.446, "electronic_dielectric_constant": 8.397, "hse06_gap_between_levels_at_gamma_ev": 1.092, "failures": [], "structure_from_the_learned_potential": {"cubic_cell_side_angstrom": 14.562, "positions_angstrom": {"Ge": [[1.72, 11.198, 6.887], [8.581, 10.838, 2.481], [8.23, 10.231, 10.29], [0.786, 0.629, 11.034], [11.253, 13.198, 3.761], [7.898, 0.492, 13.537], [10.211, 2.443, 0.662], [13.857, 8.611, 2.38], [10.578, 2.11, 11.869], [7.012, 2.287, 1.752], [2.194, 5.475, 4.746], [9.017, 10.129, 13.558], [9.017, 8.201, 7.811], [5.096, 10.087, 4.773], [4.605, 13.809, 13.574], [14.394, 14.238, 2.179], [13.338, 1.808, 14.089], [11.845, 0.227, 6.148], [1.854, 14.176, 4.525], [10.555, 8.137, 1.336], [3.798, 4.64, 1.594], [14.164, 6.85, 5.674], [5.25, 13.901, 2.703], [0.554, 4.922, 0.195], [11.167, 2.428, 8.25], [7.005, 8.356, 11.561], [13.419, 6.543, 1.059], [10.831, 5.906, 7.35], [5.558, 10.551, 8.211]], "S": [[10.227, 8.259, 13.689], [9.608, 11.737, 4.243], [6.758, 13.144, 13.656], [10.154, 3.695, 13.376], [6.645, 2.235, 14.116], [9.536, 10.248, 8.433], [9.613, 11.238, 11.731], [11.374, 3.433, 10.223], [9.659, 0.314, 0.315], [7.275, 0.268, 2.738], [11.299, 6.064, 1.697], [9.464, 11.622, 0.594], [8.934, 3.352, 2.235], [12.164, 0.698, 12.549], [6.566, 11.666, 9.866], [11.974, 9.745, 1.879], [1.201, 12.681, 3.006], [6.87, 9.588, 13.451], [13.479, 8.724, 4.639], [9.824, 6.675, 9.23], [1.865, 3.509, 1.361], [12.681, 12.853, 5.472], [10.651, 0.738, 4.33], [12.3, 2.42, 1.435]], "Se": [[0.501, 0.266, 14.53], [3.391, 6.589, 2.945], [12.31, 13.185, 1.674], [9.898, 3.792, 6.76], [1.828, 7.076, 6.451], [13.231, 1.876, 7.152], [8.537, 8.46, 2.562], [8.601, 0.918, 11.287], [14.051, 3.756, 12.961], [6.311, 11.531, 6.207], [9.956, 7.477, 5.79], [4.245, 14.372, 4.759], [0.314, 1.335, 3.826], [5.291, 3.349, 2.963], [3.773, 0.092, 1.077], [13.137, 6.161, 7.74]], "Te": [[13.954, 10.087, 7.577], [7.934, 5.936, 11.878], [3.061, 13.783, 10.364], [4.208, 1.211, 11.935], [7.064, 5.968, 14.446], [13.489, 7.625, 13.219], [14.325, 4.898, 4.006], [4.495, 5.149, 13.738], [7.93, 0.494, 6.505], [13.548, 11.801, 11.564], [1.389, 13.79, 7.013], [3.081, 10.233, 8.896], [3.159, 10.096, 0.682], [6.392, 7.914, 7.932], [1.807, 4.638, 11.03], [1.296, 2.572, 9.207], [5.637, 3.982, 6.512], [10.126, 14.508, 8.203], [2.544, 10.376, 4.531], [5.926, 0.362, 8.325], [0.473, 10.426, 0.857], [4.032, 5.975, 9.786], [5.921, 11.218, 2.393], [3.079, 3.266, 5.717], [1.67, 6.927, 13.529], [5.601, 7.511, 5.279], [14.444, 9.507, 10.178], [13.625, 13.624, 9.537], [4.397, 8.285, 11.323], [5.722, 3.07, 9.078], [3.151, 11.827, 12.744]]}}, "structure_relaxed_by_dft": {"cubic_cell_side_angstrom": 14.619, "positions_angstrom": {"Ge": [[1.694, 11.085, 6.869], [8.549, 11.214, 2.195], [8.252, 10.063, 10.184], [0.763, 0.721, 11.094], [11.34, 13.37, 3.705], [7.937, 0.711, 13.54], [10.28, 2.557, 0.677], [13.898, 8.712, 2.415], [10.711, 2.227, 11.938], [7.068, 2.483, 1.755], [2.162, 5.468, 4.879], [9.094, 10.193, 13.476], [8.87, 7.902, 7.746], [5.143, 9.574, 4.338], [4.606, 14.038, 13.709], [14.578, 14.271, 2.211], [13.42, 1.83, 14.203], [12.094, 0.17, 6.187], [2.006, 14.123, 4.508], [10.56, 8.344, 1.457], [3.745, 4.695, 1.695], [14.14, 6.893, 5.73], [5.424, 14.107, 2.688], [0.491, 5.01, 0.267], [11.422, 2.326, 8.378], [7.005, 8.319, 11.584], [13.397, 6.627, 1.143], [10.822, 5.725, 7.319], [5.568, 10.382, 7.942]], "S": [[10.2, 8.278, 13.857], [9.486, 12.156, 3.999], [6.787, 13.432, 13.512], [10.272, 3.814, 13.444], [6.689, 2.453, 14.163], [9.514, 9.935, 8.313], [9.776, 11.025, 11.527], [11.592, 3.485, 10.28], [9.664, 0.446, 0.308], [7.393, 0.55, 2.841], [11.286, 6.268, 1.909], [9.658, 11.774, 0.319], [9.013, 3.549, 2.21], [12.22, 0.738, 12.664], [6.573, 11.45, 9.684], [12.048, 9.922, 1.923], [1.312, 12.651, 2.967], [6.921, 9.743, 13.359], [13.469, 8.772, 4.682], [9.705, 6.379, 9.165], [1.827, 3.546, 1.355], [12.754, 12.82, 5.381], [10.872, 0.842, 4.435], [12.362, 2.455, 1.487]], "Se": [[0.558, 0.314, 14.605], [3.28, 6.629, 3.043], [12.437, 13.359, 1.638], [10.135, 3.526, 6.763], [1.733, 7.054, 6.585], [13.533, 1.784, 7.324], [8.519, 8.827, 2.568], [8.729, 1.086, 11.308], [14.024, 3.822, 13.098], [6.396, 11.035, 5.865], [9.782, 7.148, 5.703], [4.38, 14.349, 4.79], [0.473, 1.285, 3.872], [5.301, 3.439, 3.016], [3.913, 0.386, 1.148], [13.059, 6.274, 7.785]], "Te": [[13.984, 10.099, 7.746], [7.893, 5.919, 12.121], [3.096, 13.981, 10.455], [4.053, 1.371, 12.114], [6.951, 6.23, 0.018], [13.399, 7.584, 13.308], [14.334, 4.89, 4.118], [4.426, 5.309, 13.926], [8.058, 0.299, 6.795], [13.567, 12.016, 11.622], [1.419, 13.704, 6.965], [3.136, 10.33, 8.913], [3.246, 10.308, 0.755], [6.249, 7.711, 8.062], [1.7, 4.819, 11.125], [1.153, 2.775, 9.299], [5.611, 3.618, 6.614], [10.371, 14.476, 8.328], [2.558, 10.236, 4.588], [6.022, 14.615, 8.587], [0.475, 10.471, 0.802], [3.991, 5.928, 9.831], [5.949, 11.617, 2.022], [3.05, 3.177, 5.656], [1.537, 7.086, 13.684], [5.378, 7.119, 5.53], [0.114, 9.795, 10.342], [13.672, 13.801, 9.559], [4.39, 8.183, 11.444], [5.526, 2.696, 9.154], [3.194, 11.947, 12.958]]}}, "run_times": ["melt and quench on a learned NEP in LAMMPS, and an anneal on PET-MAD-S 1.6, 6 runs (100 atoms): 1,011 to 1,355 s each on 4 vCPUs (AMD EPYC).", "r²SCAN+rVV10 relaxation in VASP, 6 runs (100 atoms): 578 to 1,935 s each on 16 vCPUs (AMD EPYC, Intel Xeon).", "r²SCAN response to a field in VASP, 4 runs (100 atoms): 1,697 to 4,434 s each on 16 vCPUs (AMD EPYC, Intel Xeon).", "r²SCAN+rVV10 force constants in VASP, 4 runs (100 atoms): 757 to 960 s each on 16 vCPUs (AMD EPYC).", "r²SCAN+rVV10 elastic constants in VASP, 6 runs (100 atoms): 907 to 1,813 s each on 16 vCPUs (AMD EPYC, Intel Xeon).", "HSE06 levels in VASP, 4 runs (100 atoms): 166 to 234 s each on 16 vCPUs (AMD EPYC).", "r²SCAN optical spectrum in VASP, 4 runs (100 atoms): 452 to 851 s each on 16 vCPUs (AMD EPYC, Intel Xeon)."]}